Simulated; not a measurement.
{"formula": "HfPtAl5", "space_group": "P4/mmm", "property": "orbital make-up of the electronic states", "method": {"name": "r²SCAN, with Löwdin's projections of the states", "program": "our DFT code", "known_error": "In our tests on 61 crystals, our DFT code and VASP agreed within 0.05 eV on a centre and 1 point on a share nine times in ten, but another choice of orbitals often changes a share by 10 to 60% of itself, and typically moves a centre by 0.1 eV, or by 0.3 for an early metal's d and 0.7 for a metal's p."}, "notes": ["Our DFT code projects the states on free atoms' orbitals, made orthogonal by Löwdin's method, and our own script averages over energy, so counts and shares are approximate.", "A shell's centre is the mean energy of the middle 80% of its filled states, over all its element's atoms, and its marks are the means around their 10% and 90% points. Its count includes its share of the bonds, so a formally empty shell has one too.", "Energies are from the Fermi level, and states are counted down to −12 eV, or −17 for Hf 5d and Al 3p. A shell may have gaps between its marks, so its centre is a mean and needn't be a level. Weight in a distant band can pull a mark far out, and the centre too.", "Densities of states are of both spins, and are converged to about 5%, except beside narrow peaks and in dips. Those at the Fermi level are averaged over about 0.1 eV, so beside a steep edge they take in its tail.", "The rest of the states lies in shells that aren't named, such as most elements' outer s, or in no orbital, as between the atoms. Most metals' empty p shells aren't projected on, so their neighbours' counts and shares take in part of that weight.", "These states are calculated without spin–orbit coupling, which would split Hf 5d and Pt 5d."], "values": {"filled_shells": {"Hf 5d": {"electrons_per_atom": 3.5, "centre_eV": -2.97, "lower_mark_eV": -6.6, "upper_mark_eV": -0.6}, "Pt 5d": {"electrons_per_atom": 9.0, "centre_eV": -5.34, "lower_mark_eV": -6.8, "upper_mark_eV": -3.2}, "Al 3p": {"electrons_per_atom": 2.1, "centre_eV": -4.31, "lower_mark_eV": -8.4, "upper_mark_eV": -1.1}}, "states_at_the_fermi_level_per_eV_per_atom": 0.31, "mean_states_per_eV_per_atom_in_ranges_from_the_fermi_level": {"−1.5 to 0 eV": 0.28, "−0.3 to 0 eV": 0.34, "0 to 0.3 eV": 0.31, "0 to 1.5 eV": 0.45}, "shares_at_the_fermi_level_percent": {"Al 3p": 42, "Hf 5d": 29, "Pt 5d": 6, "the rest": 23}, "states_at_the_fermi_level_per_eV_per_atom_of_its_element": {"Hf 5d": 0.65, "Pt 5d": 0.12, "Al 3p": 0.19}}, "structure": {"cell": {"a": 4.204, "c": 6.738}, "sites": [["Hf", "1a", 0, 0, 0], ["Pt", "1b", 0, 0, 0.5], ["Al", "1c", 0.5, 0.5, 0], ["Al", "4i", 0, 0.5, 0.2902]], "relaxed_in": "r²SCAN", "starting_structure": "a calculated one from the Alexandria database"}, "ground_state": {"method": "r²SCAN", "program": "our DFT code", "energy_above_hull_meV_per_atom": 66, "magnetic_order": "none"}, "notes_on_the_results": {"notes": ["Within 1.5 eV of the Fermi level the density of states, per eV and atom and averaged over about 0.1 eV, is highest (0.58) at +0.85 eV. Within 1.5 eV of the Fermi level it is lowest (0.22) at −0.75 eV."]}, "run_times": {"this_property": ["Our DFT code, r²SCAN single point with density of states (7 atoms, 486 k-points, 2,560-point k-mesh for the density of states): 40 s on 4 vCPUs (Intel Xeon)."]}}